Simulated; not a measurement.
{"formula": "SrCo2As2", "space_group": "I4/mmm", "property": "vacancy", "of": {"defect": "Co vacancy", "charge": 0}, "method": {"name": "r²SCAN supercell, relaxed in a fixed cell", "program": "dft", "known_error": "In 25 pure metals the vacancy's energy was 0.3 eV from the measured one on average and up to 1.1 eV off; no alloy or metallic compound was checked, and of magnetic compounds only two oxides, whose O vacancies were 0.3 and 0.9 eV too high."}, "notes": ["It is in an antiferromagnetic supercell of 60 atoms that repeats every 11.3 Å.", "In the compound the chemical potential of Co is at most its element's, and wherever it is lower, the vacancy costs less by as much.", "The remaining notes are on the crystal's structure and ground state.", "r²SCAN can give a metal moments that are too large, or that the real one lacks, and can choose the wrong order."], "caution": "The crystal's structure or ground state is in some doubt; see the notes after the results.", "structure": {"cell": {"a": 3.934, "c": 11.779}, "sites": [["Sr", "2a", 0, 0, 0], ["Co", "4d", 0, 0.5, 0.25], ["As", "4e", 0, 0, 0.3543]], "relaxed_in": "r²SCAN", "starting_structure": "a calculated one from the Materials Project"}, "values": {"formation_energy_with_its_atom_put_in_its_element_eV": 0.43, "the_same_with_no_atom_moved_eV": 0.6, "element_as": "ferromagnetic fcc Co (space group Fm-3m, lower in r²SCAN than its usual form)", "change_of_net_moment_muB": 1.5}, "ground_state": {"method": "r²SCAN", "program": "dft", "energy_above_hull_meV_per_atom": 0, "magnetic_order": "antiferromagnetic"}, "notes_on_the_results": {"notes": ["Relaxing moves the nearest atoms: 4 As by 0.12 Å inwards; 2 Co by 0.06 Å outwards.", "A learned potential (PET-OMat) gave DFT its first guess, and found no other low minimum by pushing the atoms around this vacancy.", "The remaining notes are on the crystal's structure and ground state.", "In its magnetic order, a distortion strains the crystal by up to 1.5%, which is averaged out in the structure that is given."]}, "run_times": {"this_property": ["The learned potential PET-OMat, relaxations of a supercell with a vacancy (59 atoms, 1 defect position): 21 s on 16 vCPUs (AMD EPYC).", "r²SCAN relaxation in a fixed cell, 2 runs (16 k-points, spin-polarised, 4 steps): 95 s (60 atoms) and 1.9 min (59 atoms) on 16 vCPUs.", "r²SCAN single point, 3 runs (spin-polarised): from 21 s (10 atoms, 750 k-points) to 5.6 min (59 atoms, 5×5×5 k-mesh) on 16 vCPUs (Intel Xeon), summing to 7.7 min.", "r²SCAN single point (10 atoms, 96 k-points, spin-polarised): 20 s on 4 vCPUs (Intel Xeon).", "Together these used 3.1 vCPU-hours.", "Its runs, timed or not, include those on the perfect crystal, but not any shared ones behind its element's energy."]}}